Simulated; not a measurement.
{"layers_of": "cod", "formula": "C8H12", "series": "Only the coverage changes.", "abbreviations": {"cod": "1,5-cyclooctadiene, C8H12"}, "face": "Ir(111)", "about": "Part of a network of reactions for the thermal atomic layer deposition of Ir on itself. The slab was cut from the crystal at rev-vdW-DF2's lattice (a = 3.859 Å), and is 11.1 Å thick, with its lowest 67% of atoms held. In rev-vdW-DF2's tests of this slab with Cl, CO and an adatom, a finer k-mesh than the energies' moved an energy of adsorption by up to 0.02 eV (1.0%), a wider cell (where the site was the same) by 0.05 eV (2.3%), and more held layers by 0.06 eV (2.9%), where the percentages are of those energies' mean size.", "method": "Plane-wave PAW DFT in our DFT code. rev-vdW-DF2 made the structures and vibrations, from starts that learned potentials proposed, and r²SCAN+rVV10, optB88-vdW and RPBE are single points on those structures. optB88-vdW is close kin to rev-vdW-DF2, so their agreement shows little. RPBE has no dispersion, so it binds large fragments too weakly, to the slab and to each other. A star marks what is adsorbed. Energies are electronic, with no zero-point energy unless they say so. PET-MAD ran with D3 dispersion. The slab is Ir96, with its lowest 64 atoms held, in a cell of 1.03 nm² by 30 Å, with a dipole correction. Its k-mesh is 2×2 shifted for structures and 3×3 shifted for energies, which are extrapolated from a Gaussian smearing of 0.2 eV. Each energy had a search for lower electronic states. rev-vdW-DF2's also tested for a magnet, and the other methods have spin only where it found one. Each layer is the lowest that was found with every copy whole and touching the slab, and with no atom of the slab over about 1.8 Å from its site. It has to repeat with the cell, so an order that doesn't fit is missed. Copies may not come within bonding distance, of about 1.25 single bonds, except by metal, Si or B atoms, or as bare P. Nothing here tests a layer against breaking up, or against a compound of the film. The cell holds only a few copies, and some counts can't pack evenly in it. So where the binding jumps, and by how much, depends on the cell as well as on the ligand. ", "known_errors": ["Against 9 binding energies of H, O and small molecules on Ru, Rh and Ir, derived from measurements, the mean absolute error was 0.33 eV (29% of the mean size) in rev-vdW-DF2, 0.49 (43%) in r²SCAN+rVV10, 0.33 (29%) in optB88-vdW and 0.29 (25%) in RPBE. In rev-vdW-DF2, all of them were too strong. RPBE's error is mostly that of NH₃ and two alkanes, which it binds too weakly or not at all. In rev-vdW-DF2, 7 differences between them of over 0.2 eV (0.61 on average) were 25% off, and 100% had the right sign. So rev-vdW-DF2 missed our pass mark (0.2 eV and 25%, with differences under 50% off and 85% right in sign). Trends between faces are barely tested. No measured case had a halogen, a precursor or a large ligand, or was on Mo or a compound.", "Against the 7 densest layers seen in vacuum on Ru and Rh, the mean absolute error was 0.10 of a layer (17% of the mean size) in rev-vdW-DF2, 0.14 (23%) in r²SCAN+rVV10, 0.10 (17%) in optB88-vdW and 0.08 (14%) in RPBE. Ours end where one more molecule binds by under 30 kT, partly at assumed temperatures, and Cl's and Br's were 56% and 31% too dense in rev-vdW-DF2, though slow sticking may limit the measured ones. Against 2 measured falls of binding with coverage on Ru, the mean absolute error was 0.18 eV (41% of the mean size) in rev-vdW-DF2, 0.15 (34%) in r²SCAN+rVV10, 0.18 (40%) in optB88-vdW and 0.07 (16%) in RPBE. So rev-vdW-DF2 met our pass mark (20% in the layers, and 0.2 eV and 50% in the falls). No measured case was of a large ligand, or on Mo or a compound.", "For 42 random fragments and faces, a search twice as long from another seed differed by 0.010 eV a copy on average over 216 counts (4% of their mean change with coverage), and 0.24 at worst, where no atom of the slab had moved by over 0.8 Å. Where one had, it was 0.037 eV a copy on average over 69 counts (11% of their mean change with coverage), and 0.23 at worst.", "In 54 random cases with no spin in the narrower cells, VASP's r²SCAN+rVV10 gave the changes in a copy's mean energy with coverage within 0.011 eV of this program's on average (2.4% of their mean size), and 0.05 eV at worst."], "search": "At each count the learned potential PET-MAD began 48 to 96 relaxations, of ordered and random arrangements and of changes to the lowest. Another learned potential also ranked the lowest, with short anneals. DFT relaxed up to 5 of each count, and a lower one may exist.", "reaction": "cod(g) → cod*", "how_to_read": "A further copy's energy is the mean for those added since the row before. Structures have z from the clean slab's highest atom, and leave out H. Distances between copies leave out H.", "clean_face_in_rev-vdW-DF2": {"sides_Å": [[10.91, 0.0], [-5.46, 9.45]], "repeats_of_its_smallest_cell": 16, "work_function_eV": 5.75, "highest_atoms_Å": "Ir 0.00 0.00 -2.18; Ir -1.36 2.36 -2.18; Ir -2.72 4.72 -2.18; Ir -4.09 7.09 -2.18; Ir 2.73 0.00 -2.18; Ir 1.37 2.36 -2.18; Ir 0.00 4.72 -2.18; Ir -1.36 7.09 -2.18; Ir 5.46 0.00 -2.18; Ir 4.10 2.36 -2.18; Ir 2.73 4.72 -2.18; Ir 1.37 7.09 -2.18; Ir 8.19 0.00 -2.18; Ir 6.83 2.36 -2.18; Ir 5.46 4.72 -2.18; Ir 4.10 7.09 -2.18; Ir 0.01 1.57 0.00; Ir -1.35 3.93 0.00; Ir -2.72 6.29 0.00; Ir -4.08 8.66 0.00; Ir 2.74 1.57 0.00; Ir 1.38 3.93 0.00; Ir 0.01 6.29 0.00; Ir -1.35 8.66 0.00; Ir 5.47 1.57 0.00; Ir 4.11 3.93 0.00; Ir 2.74 6.29 0.00; Ir 1.38 8.66 0.00; Ir 8.20 1.57 0.00; Ir 6.83 3.93 0.00; Ir 5.47 6.29 0.00; Ir 4.11 8.66 0.00"}, "layers": [{"copies": 1, "per_nm²": 1.0, "each_further_copy_eV": {"rev-vdW-DF2": -2.07, "r²SCAN+rVV10": -2.54, "optB88-vdW": -1.96, "RPBE": 0.05, "range": "2.59 eV, 156% of their mean size (0.58 eV without RPBE)", "signs": "differ, but only by RPBE's"}, "in_rev-vdW-DF2": {"copies_by_their_bonds": {"C to 1 Ir (×4)": 1}, "bonds_to_the_slab_Å": {"C–Ir": "2.16 to 2.20"}, "mean_bader_charge_e": -0.08, "work_function_eV": 4.42, "largest_move_of_a_slab_atom_Å": 0.28, "structure_Å": "C 4.02 3.28 2.17; C 3.26 1.97 2.17; C 2.15 1.74 3.20; C 0.75 2.28 2.96; C 0.51 3.61 2.30; C 1.22 4.84 2.30; C 2.49 5.30 2.96; C 3.66 4.35 3.20"}}, {"copies": 2, "per_nm²": 1.9, "each_further_copy_eV": {"rev-vdW-DF2": -1.65, "r²SCAN+rVV10": -1.91, "optB88-vdW": -1.72, "RPBE": 0.18, "range": "2.09 eV, 153% of their mean size (0.26 eV without RPBE)", "signs": "differ, but only by RPBE's"}, "mean_of_all_copies_eV": {"rev-vdW-DF2": -1.86, "r²SCAN+rVV10": -2.22, "optB88-vdW": -1.84, "RPBE": 0.11}, "in_rev-vdW-DF2": {"copies_by_their_bonds": {"C to 1 Ir (×4)": 1, "C to 1 Ir (×2)": 1}, "bonds_to_the_slab_Å": {"C–Ir": "2.14 to 2.16"}, "to_the_nearest_other_copy_Å": "3.51", "mean_bader_charge_e": -0.2, "work_function_eV": 4.46, "largest_move_of_a_slab_atom_Å": 0.12, "structure_Å": "C -0.64 3.45 2.09; C 0.81 3.88 2.16; C 1.24 5.05 3.04; C 0.29 6.25 3.25; C -0.65 6.70 2.13; C -2.09 6.26 2.17; C -2.52 5.08 3.03; C -1.63 3.83 3.19; C 5.36 7.48 5.11; C 6.47 8.23 5.12; C 6.57 9.59 4.50; C 7.02 9.52 3.02; C 6.18 8.56 2.17; C 4.69 8.75 2.18; C 3.89 7.74 3.01; C 4.03 7.91 4.55"}}, {"copies": 3, "per_nm²": 2.9, "each_further_copy_eV": {"rev-vdW-DF2": -1.69, "r²SCAN+rVV10": -1.8, "optB88-vdW": -2.01, "RPBE": -0.43, "range": "1.58 eV, 107% of their mean size (0.32 eV without RPBE)", "signs": "agree"}, "mean_of_all_copies_eV": {"rev-vdW-DF2": -1.8, "r²SCAN+rVV10": -2.08, "optB88-vdW": -1.9, "RPBE": -0.07}, "in_rev-vdW-DF2": {"copies_by_their_bonds": {"C to 1 Ir (×2)": 3}, "bonds_to_the_slab_Å": {"C–Ir": "2.15 to 2.17"}, "to_the_nearest_other_copy_Å": "3.82", "mean_bader_charge_e": -0.15, "work_function_eV": 4.65, "largest_move_of_a_slab_atom_Å": 0.14, "structure_Å": "C 0.18 7.79 5.22; C -0.96 8.50 5.17; C -2.20 8.03 4.47; C -2.27 8.49 2.99; C -1.00 8.20 2.18; C -0.48 6.78 2.19; C 0.73 6.48 3.08; C 0.38 6.44 4.60; C 9.46 0.71 5.22; C 10.64 1.35 5.17; C 10.85 2.65 4.46; C 11.27 2.47 2.98; C 10.37 1.51 2.18; C 8.88 1.76 2.19; C 8.04 0.87 3.10; C 8.18 1.20 4.61; C 4.14 5.65 5.22; C 4.10 4.31 5.17; C 5.12 3.48 4.45; C 4.73 3.20 2.98; C 4.35 4.45 2.18; C 5.32 5.61 2.18; C 4.98 6.79 3.09; C 5.20 6.51 4.60"}}, {"copies": 4, "per_nm²": 3.9, "each_further_copy_eV": {"rev-vdW-DF2": -0.37, "r²SCAN+rVV10": -0.89, "optB88-vdW": -0.47, "RPBE": 3.44, "range": "4.33 eV, 335% of their mean size (0.52 eV without RPBE)", "signs": "differ, but only by RPBE's"}, "mean_of_all_copies_eV": {"rev-vdW-DF2": -1.45, "r²SCAN+rVV10": -1.78, "optB88-vdW": -1.54, "RPBE": 0.81}, "in_rev-vdW-DF2": {"copies_by_their_bonds": {"C to 1 Ir (×2)": 4}, "bonds_to_the_slab_Å": {"C–Ir": "2.14 to 2.15"}, "to_the_nearest_other_copy_Å": "3.34", "mean_bader_charge_e": -0.17, "work_function_eV": 4.5, "largest_move_of_a_slab_atom_Å": 0.13, "structure_Å": "C 1.19 0.98 5.38; C 2.21 1.85 5.30; C 2.19 3.02 4.37; C 2.74 2.80 2.94; C 2.12 1.64 2.19; C 0.61 1.68 2.17; C -0.04 0.66 3.10; C -0.08 1.09 4.59; C 6.65 0.98 5.38; C 7.66 1.85 5.30; C 7.65 3.02 4.37; C 8.20 2.80 2.94; C 7.58 1.64 2.19; C 6.07 1.68 2.17; C 5.41 0.66 3.10; C 5.38 1.09 4.59; C 4.30 5.70 5.38; C 3.28 6.58 5.30; C 3.30 7.75 4.37; C 2.75 7.53 2.94; C 3.37 6.37 2.19; C 4.88 6.40 2.17; C 5.54 5.39 3.10; C 5.57 5.82 4.59; C -1.16 5.70 5.38; C -2.17 6.58 5.30; C -2.16 7.75 4.37; C -2.71 7.53 2.94; C -2.09 6.37 2.19; C -0.58 6.40 2.18; C 0.08 5.39 3.10; C 0.11 5.82 4.59"}}, {"copies": 5, "per_nm²": 4.8, "each_further_copy_eV": {"rev-vdW-DF2": 9.5, "r²SCAN+rVV10": 9.14, "optB88-vdW": 9.75, "RPBE": 14.01, "range": "4.87 eV, 46% of their mean size (0.61 eV without RPBE)", "signs": "agree"}, "mean_of_all_copies_eV": {"rev-vdW-DF2": 0.74, "r²SCAN+rVV10": 0.4, "optB88-vdW": 0.72, "RPBE": 3.45}, "in_rev-vdW-DF2": {"copies_by_their_bonds": {"C to 1 Ir (×2)": 4, "C to 1 Ir; C to 2 Ir; H to 1 Ir": 1}, "bonds_to_the_slab_Å": {"C–Ir": "2.08 to 2.42", "H–Ir": "1.74"}, "to_the_nearest_other_copy_Å": "2.67 to 3.01", "mean_bader_charge_e": -0.18, "work_function_eV": 4.05, "largest_move_of_a_slab_atom_Å": 0.56, "structure_Å": "C -3.50 6.55 5.25; C -3.48 7.88 5.25; C -2.50 8.63 4.42; C -2.90 9.13 3.02; C -3.62 8.15 2.14; C -2.76 6.94 2.00; C -2.95 5.72 2.86; C -2.58 5.80 4.34; C 4.28 5.32 5.05; C 3.88 6.60 5.11; C 4.18 7.77 4.22; C 3.62 7.85 2.77; C 3.59 6.54 2.08; C 4.98 6.04 1.99; C 5.08 4.67 2.55; C 5.13 4.55 4.08; C 0.70 1.21 5.68; C 1.93 1.70 5.71; C 2.75 2.47 4.74; C 2.69 2.80 3.21; C 1.73 2.43 2.04; C 0.32 1.93 2.12; C -0.18 0.93 3.13; C -0.33 1.33 4.61; C 6.88 0.66 5.81; C 7.97 1.43 5.78; C 7.98 2.65 4.91; C 8.14 2.63 3.33; C 7.57 1.55 2.42; C 6.08 1.65 2.43; C 5.42 0.87 3.55; C 5.65 1.10 5.08; C 0.07 5.89 5.87; C 0.24 7.13 5.42; C 1.09 7.39 4.22; C 0.46 7.40 2.80; C 0.12 6.10 2.14; C 0.89 4.92 2.54; C 0.29 4.25 3.78; C 0.72 4.72 5.21"}}], "denser_layers": "The search stopped once further copies bound over 3.5 eV more weakly than a lone one on PET-MAD. Beyond 4 in the cell further copies are unbound against cod(g) in every method, so those rows are forced packings. A real layer may saturate well before that.", "lower_structures": ["In rev-vdW-DF2, with 5 in the cell, a start in which a copy broke up ended 0.59 eV a cell lower, so that layer is at best metastable."], "whether_the_methods_agree_on_further_copies": {"margin_eV": 0.05, "on_each_member's_sign": {"agree": 2, "disagree": 2, "too_close_to_tell": 1}, "on_each_pair's_order": {"agree": 8, "disagree": 2}}, "run_times": ["a search for a fragment's layers with the learned potential PET-MAD (196 atoms): 3,099 s on 16 vCPUs (AMD EPYC).", "anneals by molecular dynamics, and relaxations with a learned potential, and not DFT, 5 runs (116 to 196 atoms): 83 to 148 s each on one shared H100.", "relaxations with a learned potential, and not DFT, 5 runs (116 to 196 atoms): 1 to 3 s each on one shared H100.", "rev-vdW-DF2 relaxation of a slab in our DFT code, 21 runs (96 to 196 atoms): 58 to 451 s each on 16 vCPUs (AMD EPYC).", "rev-vdW-DF2 single point on a slab in our DFT code, with a search for lower electronic states, 7 runs (96 to 196 atoms): 37 to 1,014 s each on 16 vCPUs (AMD EPYC).", "r²SCAN+rVV10 single point on a slab in our DFT code, with a search for lower electronic states, 6 runs (96 to 196 atoms): 276 to 455 s each on 16 vCPUs (AMD EPYC).", "optB88-vdW single point on a slab in our DFT code, with a search for lower electronic states, 6 runs (96 to 196 atoms): 70 to 171 s each on 16 vCPUs (AMD EPYC).", "RPBE single point on a slab in our DFT code, with a search for lower electronic states, 6 runs (96 to 196 atoms): 52 to 128 s each on 16 vCPUs (AMD EPYC)."]}